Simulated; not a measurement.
{"formula": "Mn2PuSe4", "space_group": "Cmcm", "property": "magnetic ground state among collinear orders", "method": {"name": "r²SCAN", "program": "dft", "known_error": "On compounds of Ce, Yb and the actinides in our tests, it told rightly whether a magnet has a net moment or is an antiferromagnet in 29 of 41, and gave moments to 30 of 43 that have no magnetic order."}, "notes": ["The moments are spins alone, and a site's is that within a sphere whose radius is about 0.4 of its atom's shortest bond.", "A label such as Se2 counts that element's sites, in the structure's order.", "The values with spin–orbit coupling rest on a further run, with no atom moved and the spins started along c. All the others leave it out. A small change in an actinide's spin doesn't show that the coupling matters little.", "The polarisation is averaged over about 0.1 eV.", "A partly filled 5f shell has several states in r²SCAN, and a calculation can end in one that is up to 0.1 eV per atom above the lowest, with another gap and another ranking of the magnetic orders.", "The moments on plutonium are the spins alone, without the orbital moment, which opposes the spin and is usually as large or larger. The real moments on plutonium, and their order, may be quite different, or they may vanish. With five 5f electrons plutonium's real moment is about 1 μB at most, and with six it is zero, so a larger spin here doesn't mean a larger real moment.", "The fillings of the 5f orbitals in these states weren't compared, so some of the difference between them may not be a coupling of the spins.", "Without a U, r²SCAN can turn an insulating sulfide or selenide with moments into a metal, as r²SCAN did GaV₄S₈ in our tests, though most such metals had no gap in HSE06 either.", "r²SCAN can give a metal moments that are too large, or that the real one lacks, and can choose the wrong order."], "caution": "Some of these results are doubtful; see the notes after them.", "values": {"magnetic_order": "ferromagnetic", "kind_of_order_is_decided_in_this_method": true, "net_moment_μB_per_formula_unit": 14.0, "magnetisation_T": 1.04, "site_moments_μB": {"Mn": 4.2, "Pu": 4.83, "Se2": -0.08, "Se3": -0.05}, "spin_polarisation_at_fermi_level_percent": 100, "whole_band_gap_of_the_insulating_spin_eV": 1.04, "with_spin_orbit": {"sizes_of_spin_moments_μB": {"Mn": 4.21, "Pu": 4.61}, "net_spin_moment_μB_per_formula_unit": 13.84}, "without_it_on_the_same_k_points": {"sizes_of_spin_moments_μB": {"Mn": 4.2, "Pu": 4.83}, "net_spin_moment_μB_per_formula_unit": 14.0}, "list_of_orders": [{"order": "parallel spins", "energy_meV_per_magnetic_atom": 0}, {"order": "spins opposed in all of the Mn–Mn pairs at 3.73 Å, half at 3.92 Å, all of the Mn–Pu pairs at 3.97 Å, none of the Mn–Mn pairs at 4.73 Å, none at 5.39 Å and none of the Mn–Pu pairs at 5.56 Å", "energy_meV_per_magnetic_atom": 39}, {"order": "spins opposed in none of the Mn–Mn pairs at 3.73 Å, all at 3.92 Å, none of the Mn–Pu pairs at 3.97 Å, none of the Mn–Mn pairs at 4.73 Å, none at 5.39 Å and none of the Mn–Pu pairs at 5.56 Å", "energy_meV_per_magnetic_atom": 49}, {"order": "Mn opposed to Pu (spins opposed in none of the Mn–Mn pairs at 3.73 Å, none at 3.92 Å, all of the Mn–Pu pairs at 3.97 Å, none of the Mn–Mn pairs at 4.73 Å, none at 5.39 Å and all of the Mn–Pu pairs at 5.56 Å)", "energy_meV_per_magnetic_atom": 69}, {"order": "spins opposed in all of the Mn–Mn pairs at 3.73 Å, none at 3.92 Å, all of the Mn–Pu pairs at 3.97 Å, none of the Mn–Mn pairs at 4.73 Å, all at 5.39 Å and all of the Mn–Pu pairs at 5.56 Å", "energy_meV_per_magnetic_atom": 90}]}, "structure": {"cell": {"a": 3.889, "b": 12.619, "c": 12.789}, "sites": [["Mn", "8f", 0, 0.3676, 0.0653], ["Pu", "4c", 0, 0.1145, 0.25], ["Se", "4a", 0, 0, 0], ["Se", "4c", 0, 0.4456, 0.25], ["Se", "8f", 0, 0.2744, 0.6132]], "relaxed_in": "r²SCAN", "starting_structure": "a calculated one from the Alexandria database"}, "ground_state": {"method": "r²SCAN", "program": "dft", "energy_above_hull_meV_per_atom": 34}, "notes_on_the_results": {"notes": ["By their coarse meshes of k-points, the list's energies can be several meV off.", "The pairs that Se bridges at over 140° are Mn–Se–Mn at 5.39 Å (180°); Mn–Se–Pu at 5.56 Å (156°); and Pu–Se–Pu at 7.02 Å (180°).", "This is the lowest state found from 15 collinear starts. The list's distances and energies, per Mn or Pu atom, are from rougher runs with fewer k-points, on the structure relaxed from parallel spins. With the two compared states relaxed and with the full k-points, the best other state lies 30 meV per Mn or Pu atom higher. The list leaves out further states, from +51 up.", "It is a half-metal, with its gap in the minority spin. r²SCAN puts the filled 5f levels of plutonium too high and the empty ones too low, which can close a gap, and then makes its magnetic order and spin polarisation unreliable."]}}